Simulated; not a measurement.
{"material": "Ta₂Si on AlN(10-10)", "family": "contacts to nitride semiconductors", "design": {"semiconductor": "AlN", "face": "(10-10)", "contact": "Ta2Si"}, "name": "Ta₂Si on AlN(10-10)", "semiconductor": "AlN", "semiconductor_face": "(10-10)", "contact": "Ta2Si", "contact_structure": "CuAl₂ type", "contact_space_group": "I4/mcm", "spin": "none, so any magnetic order is left out", "terminating_element": null, "segregated_element": null, "method": "Periodic cells of alternating semiconductor and contact, each with two interfaces and its own orientation of the contact, which takes the strain. The learned potential PET-MAD chose each cell's endings and arrangement. Our DFT code then relaxed all but the semiconductor's middle in r²SCAN (PAW, 480 eV). A barrier joins r²SCAN's Fermi level to the bulk's HSE06 band edges through the electrostatic potential in that middle, with spin–orbit coupling in the valence edge. It and the interface energy are means of the cell's two interfaces. The interface energy is against the bulk semiconductor and the strained contact, whose strain energy is the learned potential's, at the chemical potentials given, which are in the middle of any range that is left free, and against the pure element for any added atoms. That with no reservoir has each cell at the potentials that favour it least, of those that the two crystals allow. A relaxation has settled once its forces are under 0.12 eV/Å and the next step promises under 0.03 eV, or once they are under 0.35 eV/Å and two steps have gained under 0.03 eV.", "check_against_measurements": {"summary": "This method failed its comparison with measurements on such contacts. Against published electron barriers of 13 contacts on GaN and AlN, it was 1.16 eV off (root mean square), though studies of n-type and p-type layers differ by more than that among themselves. Within one study, the difference between two contacts was 1.00 eV off, which is worse than the 0.42 eV of predicting none. AlGaN₂, BN, most compounds and interface energies are unchecked. That comparison came before the search was made to favour stoichiometric faces, and a rerun of most of its cases was still worse than predicting none. The calculated gaps of GaN and AlN are 3.15 and 5.61 eV, against a measured 3.43 (Liu et al., MRS Proceedings) and 6.02 (Physical Review B 82, 075208, 2010). So these values are this method's, and aren't known to be a real contact's.", "properties": {}}, "notes": ["every interface is clean and at 0 K; the search lets the outer 3 to 4 Å of each crystal mix, which for a reactive metal can take up most or all of the contact, as that may be only 11 Å thick", "the search is short and can miss the lowest arrangement, and the barriers have no image lowering or band bending", "the k-mesh is shifted to leave out the zone's centre, so states at a band's very edge aren't sampled; a negative barrier means that the Fermi level lies in the band, and its size is rough", "VASP supplied the band edges' small steps from the k-mesh to the true extrema, and the spin–orbit shift", "in choosing the cells, any more or less N than a stoichiometric face has was priced at whichever end of the semiconductor's range of chemical potentials favours it least"], "electron_barrier_eV": 2.64, "hole_barrier_eV": 2.97, "hse06_band_gap_eV": 5.61, "interface_energy_J_per_m2": 2.87, "interface_energy_with_no_reservoir_J_per_m2": 3.14, "values_are": "means over the cells", "cells_without_a_result": 0, "barrier_standard_error_eV": 0.16, "barrier_standard_error_is": "from the 0.27 eV by which such a contact's cells usually scatter", "chemical_potentials_against_the_elements_eV": {"Al": -1.63, "N": -1.63, "Ta": -0.46, "Si": -0.92}, "cells": [{"contact_face": "(100)", "contact_strains_percent": [0.8, -1.6], "area_angstrom2": 30.9, "formula": "Al36N36Si10Ta18", "electron_barrier_eV": 2.77, "hole_barrier_eV": 2.84, "interface_energy_J_per_m2": 3.07, "k_mesh": [6, 4, 1], "largest_force_eV_per_angstrom": 0.116, "relaxation_settled": true, "thickest_mixed_layer_angstrom": 0.0, "contact_atoms": 28, "contact_atoms_over_3.6_angstrom_from_the_semiconductors": 20, "structure_from_the_learned_potential": {"lattice_angstrom": [[0.0, 4.974, 0.0], [-6.212, 0.0, 0.0], [1.53, -2.483, 39.366]], "species": ["Ta", "Ta", "Si", "Si", "Ta", "Ta", "Si", "Ta", "N", "Al", "Al", "N", "N", "Al", "Al", "N", "N", "Al", "N", "Al", "N", "N", "Al", "Al", "Al", "N", "Al", "N", "Al", "N", "Al", "N", "Al", "N", "Al", "N", "Al", "N", "Al", "N", "Al", "N", "Al", "N", "Al", "N", "Al", "N", "Al", "N", "Al", "N", "Al", "N", "Al", "N", "Al", "N", "Al", "N", "Al", "N", "Al", "N", "Al", "Al", "N", "N", "Al", "N", "Al", "N", "N", "Al", "Al", "N", "N", "Al", "Al", "N", "Ta", "Si", "Ta", "Ta", "Si", "Si", "Ta", "Ta", "Ta", "Ta", "Si", "Si", "Ta", "Ta", "Ta", "Ta", "Si", "Si", "Ta", "Ta"], "cartesian_positions_angstrom": [[-2.905, 0.479, -16.073], [-0.97, 2.966, -16.006], [-5.035, 1.726, -15.041], [-5.023, 4.199, -15.018], [-0.927, 0.471, -14.108], [-2.925, 3.025, -13.625], [-3.467, 0.56, -13.513], [-0.052, 2.944, -13.086], [-3.089, 3.082, -11.288], [-0.043, 0.097, -11.24], [-3.095, 4.935, -11.141], [-6.202, 3.127, -11.116], [-4.667, 0.604, -10.341], [-4.612, 2.497, -10.327], [-1.585, 2.5, -10.312], [-1.574, 0.613, -10.29], [-4.645, 3.082, -8.543], [-4.665, 4.98, -8.507], [-1.563, 3.084, -8.53], [-1.555, 4.978, -8.486], [-6.211, 0.6, -7.628], [-3.114, 0.597, -7.624], [-6.209, 2.499, -7.628], [-3.107, 2.495, -7.611], [0.001, 0.014, -5.819], [0.001, 3.088, -5.843], [-3.108, 0.012, -5.817], [-3.106, 3.088, -5.834], [-1.553, 2.501, -4.931], [-1.553, 0.602, -4.931], [-4.659, 2.501, -4.931], [-4.659, 0.602, -4.931], [-4.659, 0.014, -3.138], [-4.659, 3.089, -3.138], [-1.553, 0.014, -3.138], [-1.553, 3.089, -3.138], [0.0, 2.501, -2.242], [0.0, 0.602, -2.242], [-3.106, 2.501, -2.242], [-3.106, 0.602, -2.242], [-3.106, 0.014, -0.448], [-3.106, 3.089, -0.448], [0.0, 0.014, -0.448], [0.0, 3.089, -0.448], [-4.659, 2.501, 0.448], [-4.659, 0.602, 0.448], [-1.553, 2.501, 0.448], [-1.553, 0.602, 0.448], [-1.553, 0.014, 2.242], [-1.553, 3.089, 2.242], [-4.659, 0.014, 2.242], [-4.659, 3.089, 2.242], [-3.106, 2.501, 3.138], [-3.106, 0.602, 3.138], [0.0, 2.501, 3.138], [0.0, 0.602, 3.138], [0.0, 0.014, 4.931], [0.0, 3.089, 4.931], [-3.106, 0.014, 4.931], [-3.106, 3.089, 4.931], [-1.551, 2.501, 5.819], [-1.552, 0.602, 5.843], [-4.66, 2.5, 5.817], [-4.66, 0.602, 5.834], [-4.658, 4.983, 7.61], [-1.548, 4.988, 7.628], [-4.665, 3.086, 7.624], [-1.55, 3.088, 7.628], [-3.106, 2.494, 8.485], [-3.114, 0.599, 8.529], [-0.004, 2.494, 8.506], [-6.196, 0.598, 8.543], [-3.124, 3.102, 10.288], [-3.136, 4.988, 10.312], [-6.162, 4.987, 10.327], [-0.004, 3.094, 10.34], [-1.543, 0.643, 11.116], [-4.643, 2.454, 11.144], [-1.592, 2.588, 11.24], [-4.641, 0.597, 11.291], [-1.62, 0.459, 13.085], [-5.049, 3.048, 13.514], [-4.491, 0.539, 13.617], [-2.5, 2.96, 14.101], [-0.385, 1.712, 15.018], [-0.399, 4.217, 15.044], [-2.544, 0.483, 16.008], [-4.477, 2.971, 16.067], [-1.369, 2.959, 17.133], [-5.609, 0.484, 17.132], [-3.486, 4.213, 18.142], [-3.488, 1.721, 18.142], [-5.6, 2.968, 19.121], [-1.374, 0.481, 19.117], [-4.48, 0.48, 20.249], [-2.494, 2.968, 20.244], [-0.381, 1.72, 21.224], [-0.38, 4.214, 21.224], [-2.504, 0.483, 22.236], [-4.472, 2.962, 22.232]]}, "structure_relaxed_in_r2scan": {"lattice_angstrom": [[0.0, 4.974, 0.0], [-6.212, 0.0, 0.0], [1.518, -2.489, 39.305]], "species": ["Ta", "Ta", "Si", "Si", "Ta", "Ta", "Si", "Ta", "N", "Al", "Al", "N", "N", "Al", "Al", "N", "N", "Al", "N", "Al", "N", "N", "Al", "Al", "Al", "N", "Al", "N", "Al", "N", "Al", "N", "Al", "N", "Al", "N", "Al", "N", "Al", "N", "Al", "N", "Al", "N", "Al", "N", "Al", "N", "Al", "N", "Al", "N", "Al", "N", "Al", "N", "Al", "N", "Al", "N", "Al", "N", "Al", "N", "Al", "Al", "N", "N", "Al", "N", "Al", "N", "N", "Al", "Al", "N", "N", "Al", "Al", "N", "Ta", "Si", "Ta", "Ta", "Si", "Si", "Ta", "Ta", "Ta", "Ta", "Si", "Si", "Ta", "Ta", "Ta", "Ta", "Si", "Si", "Ta", "Ta"], "cartesian_positions_angstrom": [[-2.88, 0.483, -16.058], [-0.849, 2.968, -15.993], [-4.939, 1.732, -14.977], [-4.924, 4.197, -14.952], [-0.815, 0.463, -14.148], [-2.828, 3.045, -13.574], [-3.284, 0.581, -13.499], [-0.029, 2.945, -13.07], [-3.091, 3.096, -11.267], [-0.064, 0.126, -11.284], [-3.124, 4.95, -11.15], [-6.202, 3.144, -11.086], [-4.688, 0.618, -10.329], [-4.616, 2.503, -10.332], [-1.586, 2.504, -10.324], [-1.592, 0.622, -10.283], [-4.647, 3.089, -8.527], [-4.676, 4.987, -8.53], [-1.566, 3.089, -8.517], [-1.562, 4.984, -8.509], [-6.218, 0.603, -7.622], [-3.121, 0.601, -7.62], [-6.213, 2.504, -7.638], [-3.109, 2.499, -7.617], [0.0, 0.014, -5.832], [0.001, 3.088, -5.834], [-3.109, 0.013, -5.831], [-3.106, 3.089, -5.823], [-1.553, 2.501, -4.931], [-1.553, 0.602, -4.931], [-4.659, 2.501, -4.931], [-4.659, 0.602, -4.931], [-4.659, 0.014, -3.138], [-4.659, 3.089, -3.138], [-1.553, 0.014, -3.138], [-1.553, 3.089, -3.138], [0.0, 2.501, -2.242], [0.0, 0.602, -2.242], [-3.106, 2.501, -2.242], [-3.106, 0.602, -2.242], [-3.106, 0.014, -0.448], [-3.106, 3.089, -0.448], [0.0, 0.014, -0.448], [0.0, 3.089, -0.448], [-4.659, 2.501, 0.448], [-4.659, 0.602, 0.448], [-1.553, 2.501, 0.448], [-1.553, 0.602, 0.448], [-1.553, 0.014, 2.242], [-1.553, 3.089, 2.242], [-4.659, 0.014, 2.242], [-4.659, 3.089, 2.242], [-3.106, 2.501, 3.138], [-3.106, 0.602, 3.138], [0.0, 2.501, 3.138], [0.0, 0.602, 3.138], [0.0, 0.014, 4.931], [0.0, 3.089, 4.931], [-3.106, 0.014, 4.931], [-3.106, 3.089, 4.931], [-1.553, 2.501, 5.832], [-1.552, 0.601, 5.835], [-4.662, 2.5, 5.831], [-4.66, 0.602, 5.824], [-4.665, 4.986, 7.619], [-1.557, 4.99, 7.64], [-4.678, 3.088, 7.621], [-1.563, 3.09, 7.623], [-3.119, 2.498, 8.51], [-3.123, 0.603, 8.518], [-0.02, 2.5, 8.532], [-6.203, 0.602, 8.53], [-3.151, 3.109, 10.285], [-3.145, 4.99, 10.326], [-6.175, 4.99, 10.335], [-0.036, 3.104, 10.331], [-1.55, 0.657, 11.09], [-4.682, 2.464, 11.153], [-1.624, 2.612, 11.287], [-4.651, 0.61, 11.269], [-1.603, 0.457, 13.074], [-4.866, 3.066, 13.503], [-4.402, 0.556, 13.573], [-2.394, 2.948, 14.151], [-0.292, 1.708, 14.958], [-0.308, 4.216, 14.983], [-2.431, 0.479, 15.997], [-4.461, 2.968, 16.062], [-1.34, 2.959, 17.098], [-5.546, 0.48, 17.092], [-3.443, 4.214, 18.112], [-3.445, 1.718, 18.108], [-5.526, 2.965, 19.124], [-1.359, 0.482, 19.105], [-4.466, 0.482, 20.205], [-2.422, 2.965, 20.187], [-0.341, 1.718, 21.202], [-0.339, 4.214, 21.199], [-2.444, 0.48, 22.22], [-4.449, 2.959, 22.212]]}}, {"contact_face": "(110)", "contact_strains_percent": [6.9, -1.6], "area_angstrom2": 46.3, "formula": "Al54N54Si13Ta25", "electron_barrier_eV": 2.45, "hole_barrier_eV": 3.16, "interface_energy_J_per_m2": 2.64, "rough_electron_barriers_at_the_semiconductors_upper_and_lower_faces_from_the_field_in_its_middle_eV": [2.57, 2.33], "k_mesh": [6, 4, 1], "largest_force_eV_per_angstrom": 0.108, "relaxation_settled": true, "thickest_mixed_layer_angstrom": 0.0, "contact_atoms": 38, "contact_atoms_over_3.6_angstrom_from_the_semiconductors": 25, "structure_from_the_learned_potential": {"lattice_angstrom": [[0.0, 4.974, 0.0], [-9.318, 0.0, 0.0], [1.572, 0.103, 38.573]], "species": ["Ta", "Ta", "Ta", "Ta", "Ta", "Ta", "Si", "Si", "Si", "Si", "Ta", "Ta", "Ta", "N", "Al", "Al", "Al", "N", "N", "N", "N", "Al", "Al", "N", "Al", "Al", "N", "N", "Al", "Al", "N", "N", "Al", "N", "N", "Al", "Al", "Al", "N", "Al", "N", "Al", "N", "Al", "N", "Al", "N", "Al", "N", "Al", "N", "Al", "N", "Al", "N", "Al", "N", "Al", "N", "Al", "N", "Al", "N", "Al", "N", "Al", "N", "Al", "N", "Al", "N", "Al", "N", "Al", "N", "Al", "N", "Al", "N", "Al", "N", "Al", "N", "Al", "N", "Al", "N", "Al", "N", "Al", "N", "Al", "N", "Al", "N", "Al", "N", "Al", "Al", "Al", "N", "N", "N", "N", "N", "Al", "Al", "Al", "N", "Al", "Al", "N", "N", "Al", "N", "N", "Al", "N", "N", "Al", "Al", "Si", "Ta", "Ta", "Ta", "Ta", "Ta", "Ta", "Si", "Si", "Si", "Si", "Ta", "Ta", "Ta", "Ta", "Ta", "Ta", "Ta", "Ta", "Si", "Si", "Si", "Si", "Ta", "Ta"], "cartesian_positions_angstrom": [[-1.618, 2.902, -16.42], [-4.6, 2.903, -16.417], [-6.233, 0.418, -16.415], [-9.302, 0.419, -16.417], [-7.769, 2.903, -15.311], [-3.112, 0.418, -14.893], [-0.768, 4.133, -14.188], [-5.455, 4.13, -14.183], [-5.464, 1.677, -14.169], [-0.76, 1.678, -14.166], [-7.769, 0.409, -13.833], [-3.11, 2.908, -13.522], [-7.763, 2.896, -12.587], [-3.108, 3.085, -11.413], [-3.108, 5.002, -11.401], [-9.205, 5.004, -11.222], [-6.328, 5.005, -11.224], [-9.178, 3.088, -11.095], [-6.353, 3.09, -11.094], [-1.546, 0.595, -10.48], [-4.67, 0.596, -10.481], [-4.686, 2.506, -10.434], [-1.528, 2.505, -10.435], [-7.766, 0.612, -10.145], [-7.765, 2.464, -9.994], [-1.554, 4.983, -8.591], [-1.555, 3.076, -8.619], [-4.658, 3.076, -8.618], [-4.66, 4.984, -8.592], [-7.766, 4.972, -8.386], [-7.766, 3.1, -8.32], [-3.107, 0.594, -7.7], [-3.106, 2.5, -7.68], [-6.169, 0.6, -7.614], [-0.045, 0.6, -7.614], [-0.055, 2.495, -7.575], [-6.158, 2.495, -7.575], [-6.198, 0.011, -5.807], [-6.196, 3.091, -5.814], [-3.106, 0.019, -5.856], [-3.106, 3.083, -5.879], [-0.014, 0.011, -5.807], [-0.016, 3.091, -5.814], [-7.765, 2.501, -4.931], [-7.765, 0.602, -4.931], [-4.659, 2.501, -4.931], [-4.659, 0.602, -4.931], [-1.553, 2.501, -4.931], [-1.553, 0.602, -4.931], [-4.659, 0.014, -3.138], [-4.659, 3.089, -3.138], [-1.553, 0.014, -3.138], [-1.553, 3.089, -3.138], [-7.765, 0.014, -3.138], [-7.765, 3.089, -3.138], [-6.212, 2.501, -2.242], [-6.212, 0.602, -2.242], [-3.106, 2.501, -2.242], [-3.106, 0.602, -2.242], [0.0, 2.501, -2.242], [0.0, 0.602, -2.242], [-3.106, 0.014, -0.448], [-3.106, 3.089, -0.448], [0.0, 0.014, -0.448], [0.0, 3.089, -0.448], [-6.212, 0.014, -0.448], [-6.212, 3.089, -0.448], [-4.659, 2.501, 0.448], [-4.659, 0.602, 0.448], [-1.553, 2.501, 0.448], [-1.553, 0.602, 0.448], [-7.765, 2.501, 0.448], [-7.765, 0.602, 0.448], [-1.553, 0.014, 2.242], [-1.553, 3.089, 2.242], [-7.765, 0.014, 2.242], [-7.765, 3.089, 2.242], [-4.659, 0.014, 2.242], [-4.659, 3.089, 2.242], [-3.106, 2.501, 3.138], [-3.106, 0.602, 3.138], [0.0, 2.501, 3.138], [0.0, 0.602, 3.138], [-6.212, 2.501, 3.138], [-6.212, 0.602, 3.138], [0.0, 0.014, 4.931], [0.0, 3.089, 4.931], [-6.212, 0.014, 4.931], [-6.212, 3.089, 4.931], [-3.106, 0.014, 4.931], [-3.106, 3.089, 4.931], [-1.552, 2.501, 5.818], [-1.553, 0.603, 5.834], [-7.76, 2.501, 5.823], [-7.76, 0.602, 5.838], [-4.664, 2.501, 5.822], [-4.665, 0.602, 5.836], [-4.677, 4.984, 7.612], [-1.551, 4.986, 7.611], [-7.747, 4.985, 7.614], [-4.675, 3.087, 7.632], [-1.55, 3.086, 7.631], [-7.747, 3.087, 7.634], [-3.125, 0.6, 8.499], [-9.298, 0.6, 8.506], [-3.118, 2.491, 8.485], [-9.303, 2.492, 8.49], [-6.21, 2.497, 8.546], [-6.212, 0.594, 8.579], [-3.158, 4.986, 10.26], [-9.264, 4.989, 10.27], [-3.135, 3.1, 10.291], [-9.284, 3.102, 10.301], [-6.21, 4.985, 10.369], [-6.209, 3.092, 10.394], [-1.553, 0.644, 11.006], [-1.553, 2.558, 11.173], [-4.668, 0.616, 11.272], [-7.754, 0.618, 11.278], [-4.645, 2.543, 11.299], [-7.769, 2.548, 11.304], [-1.608, 0.103, 12.659], [-4.499, 0.485, 13.322], [-7.893, 0.496, 13.328], [-2.959, 2.998, 13.66], [-0.136, 3.02, 13.666], [-6.201, 2.98, 14.615], [-1.52, 0.567, 15.08], [-3.9, 1.743, 15.657], [-3.882, 4.242, 15.659], [-8.487, 1.753, 15.656], [-8.503, 4.25, 15.661], [-6.192, 0.496, 16.309], [-1.533, 3.023, 16.496], [-7.657, 3.004, 17.805], [-3.007, 0.522, 17.815], [-0.064, 0.525, 17.813], [-4.73, 3.001, 17.804], [-6.194, 0.519, 19.161], [-1.536, 3.006, 19.267], [-8.531, 1.761, 19.97], [-3.86, 4.253, 19.97], [-8.531, 4.253, 19.969], [-3.86, 1.76, 19.972], [-1.534, 0.519, 20.786], [-6.193, 3.009, 20.646]]}, "structure_relaxed_in_r2scan": {"lattice_angstrom": [[0.0, 4.974, 0.0], [-9.318, 0.0, 0.0], [1.628, 0.118, 38.552]], "species": ["Ta", "Ta", "Ta", "Ta", "Ta", "Ta", "Si", "Si", "Si", "Si", "Ta", "Ta", "Ta", "N", "Al", "Al", "Al", "N", "N", "N", "N", "Al", "Al", "N", "Al", "Al", "N", "N", "Al", "Al", "N", "N", "Al", "N", "N", "Al", "Al", "Al", "N", "Al", "N", "Al", "N", "Al", "N", "Al", "N", "Al", "N", "Al", "N", "Al", "N", "Al", "N", "Al", "N", "Al", "N", "Al", "N", "Al", "N", "Al", "N", "Al", "N", "Al", "N", "Al", "N", "Al", "N", "Al", "N", "Al", "N", "Al", "N", "Al", "N", "Al", "N", "Al", "N", "Al", "N", "Al", "N", "Al", "N", "Al", "N", "Al", "N", "Al", "N", "Al", "Al", "Al", "N", "N", "N", "N", "N", "Al", "Al", "Al", "N", "Al", "Al", "N", "N", "Al", "N", "N", "Al", "N", "N", "Al", "Al", "Si", "Ta", "Ta", "Ta", "Ta", "Ta", "Ta", "Si", "Si", "Si", "Si", "Ta", "Ta", "Ta", "Ta", "Ta", "Ta", "Ta", "Ta", "Si", "Si", "Si", "Si", "Ta", "Ta"], "cartesian_positions_angstrom": [[-1.617, 2.892, -16.401], [-4.602, 2.892, -16.407], [-6.222, 0.414, -16.389], [-9.317, 0.415, -16.401], [-7.758, 2.893, -15.315], [-3.106, 0.409, -14.817], [-0.767, 4.11, -14.161], [-5.444, 4.108, -14.159], [-5.446, 1.687, -14.131], [-0.765, 1.687, -14.134], [-7.766, 0.405, -13.812], [-3.106, 2.901, -13.473], [-7.764, 2.912, -12.549], [-3.105, 3.099, -11.378], [-3.106, 5.04, -11.461], [-9.181, 5.042, -11.251], [-6.348, 5.042, -11.25], [-9.17, 3.107, -11.056], [-6.359, 3.106, -11.056], [-1.539, 0.605, -10.486], [-4.672, 0.606, -10.486], [-4.688, 2.515, -10.439], [-1.522, 2.515, -10.44], [-7.764, 0.626, -10.111], [-7.765, 2.465, -9.976], [-1.553, 4.991, -8.62], [-1.554, 3.083, -8.604], [-4.658, 3.082, -8.604], [-4.659, 4.99, -8.62], [-7.764, 4.98, -8.387], [-7.765, 3.109, -8.296], [-3.106, 0.598, -7.702], [-3.105, 2.505, -7.687], [-6.16, 0.604, -7.607], [-0.051, 0.604, -7.608], [-0.058, 2.499, -7.576], [-6.154, 2.499, -7.576], [-6.196, 0.013, -5.815], [-6.196, 3.094, -5.803], [-3.106, 0.02, -5.869], [-3.106, 3.082, -5.872], [-0.016, 0.013, -5.815], [-0.016, 3.094, -5.803], [-7.765, 2.501, -4.931], [-7.765, 0.602, -4.931], [-4.659, 2.501, -4.931], [-4.659, 0.602, -4.931], [-1.553, 2.501, -4.931], [-1.553, 0.602, -4.931], [-4.659, 0.014, -3.138], [-4.659, 3.089, -3.138], [-1.553, 0.014, -3.138], [-1.553, 3.089, -3.138], [-7.765, 0.014, -3.138], [-7.765, 3.089, -3.138], [-6.212, 2.501, -2.242], [-6.212, 0.602, -2.242], [-3.106, 2.501, -2.242], [-3.106, 0.602, -2.242], [0.0, 2.501, -2.242], [0.0, 0.602, -2.242], [-3.106, 0.014, -0.448], [-3.106, 3.089, -0.448], [0.0, 0.014, -0.448], [0.0, 3.089, -0.448], [-6.212, 0.014, -0.448], [-6.212, 3.089, -0.448], [-4.659, 2.501, 0.448], [-4.659, 0.602, 0.448], [-1.553, 2.501, 0.448], [-1.553, 0.602, 0.448], [-7.765, 2.501, 0.448], [-7.765, 0.602, 0.448], [-1.553, 0.014, 2.242], [-1.553, 3.089, 2.242], [-7.765, 0.014, 2.242], [-7.765, 3.089, 2.242], [-4.659, 0.014, 2.242], [-4.659, 3.089, 2.242], [-3.106, 2.501, 3.138], [-3.106, 0.602, 3.138], [0.0, 2.501, 3.138], [0.0, 0.602, 3.138], [-6.212, 2.501, 3.138], [-6.212, 0.602, 3.138], [0.0, 0.014, 4.931], [0.0, 3.089, 4.931], [-6.212, 0.014, 4.931], [-6.212, 3.089, 4.931], [-3.106, 0.014, 4.931], [-3.106, 3.089, 4.931], [-1.553, 2.5, 5.821], [-1.553, 0.602, 5.826], [-7.759, 2.502, 5.834], [-7.76, 0.602, 5.834], [-4.668, 2.501, 5.831], [-4.666, 0.602, 5.83], [-4.689, 4.987, 7.622], [-1.559, 4.987, 7.619], [-7.754, 4.988, 7.627], [-4.694, 3.089, 7.626], [-1.559, 3.088, 7.612], [-7.751, 3.09, 7.633], [-3.133, 0.606, 8.487], [-9.308, 0.606, 8.502], [-3.129, 2.497, 8.481], [-9.314, 2.5, 8.495], [-6.221, 2.504, 8.587], [-6.221, 0.598, 8.577], [-3.182, 4.986, 10.266], [-9.285, 4.989, 10.284], [-3.147, 3.108, 10.248], [-9.316, 3.111, 10.272], [-6.224, 4.99, 10.392], [-6.228, 3.099, 10.415], [-1.571, 0.642, 11.008], [-1.582, 2.551, 11.15], [-4.685, 0.62, 11.26], [-7.774, 0.625, 11.277], [-4.627, 2.551, 11.328], [-7.821, 2.575, 11.341], [-1.745, 0.191, 12.694], [-4.466, 0.486, 13.346], [-7.875, 0.507, 13.327], [-2.926, 2.984, 13.671], [-0.122, 3.04, 13.72], [-6.091, 3.005, 14.69], [-1.413, 0.576, 15.128], [-3.844, 1.743, 15.679], [-3.82, 4.258, 15.665], [-8.378, 1.768, 15.663], [-8.397, 4.266, 15.669], [-6.116, 0.499, 16.272], [-1.466, 3.035, 16.474], [-7.625, 3.016, 17.843], [-2.978, 0.524, 17.834], [0.027, 0.535, 17.806], [-4.634, 3.018, 17.823], [-6.149, 0.534, 19.18], [-1.492, 3.008, 19.282], [-8.489, 1.771, 19.983], [-3.809, 4.26, 19.988], [-8.492, 4.262, 19.982], [-3.813, 1.77, 19.985], [-1.491, 0.528, 20.785], [-6.154, 3.02, 20.622]]}}, {"contact_face": "(110)", "contact_strains_percent": [6.5, -1.3], "area_angstrom2": 46.3, "formula": "Al54N54Si8Ta22", "electron_barrier_eV": 2.69, "hole_barrier_eV": 2.92, "interface_energy_J_per_m2": 2.92, "k_mesh": [6, 4, 1], "largest_force_eV_per_angstrom": 0.094, "relaxation_settled": true, "thickest_mixed_layer_angstrom": 0.0, "contact_atoms": 30, "contact_atoms_over_3.6_angstrom_from_the_semiconductors": 20, "structure_from_the_learned_potential": {"lattice_angstrom": [[0.0, 4.974, 0.0], [-9.318, 0.0, 0.0], [1.54, -2.488, 35.852]], "species": ["Ta", "Ta", "Ta", "Ta", "Ta", "Ta", "Ta", "Al", "Al", "N", "N", "Al", "N", "N", "Al", "N", "N", "Al", "Al", "N", "Al", "Al", "Al", "N", "N", "N", "N", "N", "Al", "Al", "Al", "Al", "N", "Al", "N", "Al", "N", "Al", "N", "Al", "N", "Al", "N", "Al", "N", "Al", "N", "Al", "N", "Al", "N", "Al", "N", "Al", "N", "Al", "N", "Al", "N", "Al", "N", "Al", "N", "Al", "N", "Al", "N", "Al", "N", "Al", "N", "Al", "N", "Al", "N", "Al", "N", "Al", "N", "Al", "N", "Al", "N", "Al", "N", "Al", "N", "Al", "N", "Al", "N", "Al", "Al", "Al", "N", "N", "N", "N", "N", "Al", "Al", "Al", "N", "Al", "Al", "N", "N", "Al", "N", "N", "Al", "N", "N", "Al", "Al", "Ta", "Ta", "Ta", "Ta", "Ta", "Ta", "Ta", "Si", "Si", "Si", "Si", "Ta", "Ta", "Ta", "Ta", "Ta", "Ta", "Ta", "Ta", "Si", "Si", "Si", "Si"], "cartesian_positions_angstrom": [[-9.301, 2.939, -15.324], [-4.632, 0.426, -14.698], [-1.445, 0.368, -13.786], [-7.868, 0.497, -13.781], [-2.911, 2.918, -13.351], [-6.409, 2.937, -13.35], [-0.013, 2.871, -12.784], [-6.239, 5.03, -11.343], [-3.083, 5.022, -11.34], [-3.122, 3.084, -11.302], [-6.201, 3.092, -11.302], [-9.318, 0.133, -11.169], [-9.316, 3.177, -10.885], [-4.66, 0.591, -10.432], [-4.661, 2.484, -10.389], [-1.595, 0.624, -10.294], [-7.725, 0.624, -10.292], [-7.687, 2.503, -10.243], [-1.632, 2.503, -10.243], [-4.66, 3.074, -8.594], [-4.66, 4.98, -8.569], [-1.569, 4.98, -8.486], [-7.749, 4.98, -8.486], [-7.732, 3.088, -8.484], [-1.588, 3.088, -8.485], [-6.188, 0.597, -7.635], [-3.131, 0.596, -7.636], [-0.001, 0.6, -7.63], [-0.001, 2.5, -7.612], [-3.135, 2.492, -7.61], [-6.184, 2.492, -7.609], [-6.205, 0.013, -5.823], [-6.204, 3.088, -5.835], [-3.112, 0.013, -5.823], [-3.114, 3.087, -5.835], [0.0, 0.014, -5.817], [-0.0, 3.089, -5.834], [-7.765, 2.501, -4.931], [-7.765, 0.602, -4.931], [-4.659, 2.501, -4.931], [-4.659, 0.602, -4.931], [-1.553, 2.501, -4.931], [-1.553, 0.602, -4.931], [-4.659, 0.014, -3.138], [-4.659, 3.089, -3.138], [-1.553, 0.014, -3.138], [-1.553, 3.089, -3.138], [-7.765, 0.014, -3.138], [-7.765, 3.089, -3.138], [-6.212, 2.501, -2.242], [-6.212, 0.602, -2.242], [-3.106, 2.501, -2.242], [-3.106, 0.602, -2.242], [0.0, 2.501, -2.242], [0.0, 0.602, -2.242], [-3.106, 0.014, -0.448], [-3.106, 3.089, -0.448], [0.0, 0.014, -0.448], [0.0, 3.089, -0.448], [-6.212, 0.014, -0.448], [-6.212, 3.089, -0.448], [-4.659, 2.501, 0.448], [-4.659, 0.602, 0.448], [-1.553, 2.501, 0.448], [-1.553, 0.602, 0.448], [-7.765, 2.501, 0.448], [-7.765, 0.602, 0.448], [-1.553, 0.014, 2.242], [-1.553, 3.089, 2.242], [-7.765, 0.014, 2.242], [-7.765, 3.089, 2.242], [-4.659, 0.014, 2.242], [-4.659, 3.089, 2.242], [-3.106, 2.501, 3.138], [-3.106, 0.602, 3.138], [0.0, 2.501, 3.138], [0.0, 0.602, 3.138], [-6.212, 2.501, 3.138], [-6.212, 0.602, 3.138], [0.0, 0.014, 4.931], [0.0, 3.089, 4.931], [-6.212, 0.014, 4.931], [-6.212, 3.089, 4.931], [-3.106, 0.014, 4.931], [-3.106, 3.089, 4.931], [-1.56, 2.501, 5.823], [-1.561, 0.602, 5.835], [-7.764, 2.502, 5.817], [-7.765, 0.604, 5.834], [-4.652, 2.501, 5.823], [-4.651, 0.602, 5.835], [-1.58, 4.981, 7.61], [-4.63, 4.981, 7.609], [-7.764, 4.988, 7.612], [-7.764, 3.088, 7.629], [-4.633, 3.085, 7.635], [-1.576, 3.085, 7.636], [-0.033, 0.604, 8.485], [-6.178, 0.604, 8.485], [-6.194, 2.496, 8.485], [-0.014, 2.496, 8.485], [-3.105, 2.496, 8.568], [-3.106, 0.59, 8.594], [-0.076, 4.992, 10.244], [-6.132, 4.994, 10.244], [-6.169, 3.114, 10.292], [-0.039, 3.113, 10.294], [-3.105, 4.974, 10.389], [-3.104, 3.081, 10.432], [-7.762, 0.692, 10.888], [-7.762, 2.624, 11.167], [-4.646, 0.61, 11.301], [-1.567, 0.601, 11.302], [-1.527, 2.538, 11.337], [-4.682, 2.548, 11.343], [-7.775, 0.391, 12.788], [-4.862, 0.454, 13.35], [-1.356, 0.433, 13.352], [-6.32, 2.987, 13.78], [-9.214, 2.858, 13.786], [-3.1, 2.912, 14.699], [-7.764, 0.451, 15.324], [-0.875, 4.202, 15.751], [-5.34, 1.646, 15.753], [-7.761, 2.936, 15.939], [-3.11, 0.428, 15.579], [-0.912, 1.713, 16.531], [-5.302, 4.132, 16.538], [-6.943, 1.575, 17.926], [-2.393, 4.142, 17.922], [-8.589, 4.288, 17.924], [-3.813, 1.694, 17.926], [-5.31, 4.132, 19.32], [-0.914, 1.713, 19.322], [-7.769, 2.934, 19.913], [-3.113, 0.424, 20.271], [-5.339, 1.649, 20.101], [-0.874, 4.204, 20.099]]}, "structure_relaxed_in_r2scan": {"lattice_angstrom": [[0.0, 4.974, 0.0], [-9.318, 0.0, 0.0], [1.548, -2.49, 35.88]], "species": ["Ta", "Ta", "Ta", "Ta", "Ta", "Ta", "Ta", "Al", "Al", "N", "N", "Al", "N", "N", "Al", "N", "N", "Al", "Al", "N", "Al", "Al", "Al", "N", "N", "N", "N", "N", "Al", "Al", "Al", "Al", "N", "Al", "N", "Al", "N", "Al", "N", "Al", "N", "Al", "N", "Al", "N", "Al", "N", "Al", "N", "Al", "N", "Al", "N", "Al", "N", "Al", "N", "Al", "N", "Al", "N", "Al", "N", "Al", "N", "Al", "N", "Al", "N", "Al", "N", "Al", "N", "Al", "N", "Al", "N", "Al", "N", "Al", "N", "Al", "N", "Al", "N", "Al", "N", "Al", "N", "Al", "N", "Al", "Al", "Al", "N", "N", "N", "N", "N", "Al", "Al", "Al", "N", "Al", "Al", "N", "N", "Al", "N", "N", "Al", "N", "N", "Al", "Al", "Ta", "Ta", "Ta", "Ta", "Ta", "Ta", "Ta", "Si", "Si", "Si", "Si", "Ta", "Ta", "Ta", "Ta", "Ta", "Ta", "Ta", "Ta", "Si", "Si", "Si", "Si"], "cartesian_positions_angstrom": [[-9.315, 2.931, -15.406], [-4.65, 0.444, -14.809], [-1.442, 0.383, -13.806], [-7.863, 0.501, -13.804], [-2.876, 2.91, -13.345], [-6.435, 2.948, -13.349], [-0.005, 2.902, -12.797], [-6.276, 5.068, -11.366], [-3.039, 5.048, -11.366], [-3.11, 3.099, -11.294], [-6.209, 3.115, -11.297], [-9.318, 0.173, -11.191], [-9.317, 3.174, -10.896], [-4.657, 0.606, -10.447], [-4.661, 2.499, -10.419], [-1.585, 0.636, -10.25], [-7.733, 0.64, -10.25], [-7.687, 2.511, -10.25], [-1.631, 2.507, -10.249], [-4.659, 3.083, -8.596], [-4.659, 4.993, -8.609], [-1.566, 4.99, -8.491], [-7.751, 4.991, -8.491], [-7.735, 3.1, -8.474], [-1.582, 3.098, -8.474], [-6.181, 0.604, -7.632], [-3.136, 0.603, -7.632], [-0.0, 0.606, -7.61], [0.0, 2.505, -7.618], [-3.136, 2.5, -7.623], [-6.182, 2.501, -7.623], [-6.203, 0.016, -5.837], [-6.204, 3.089, -5.828], [-3.115, 0.015, -5.837], [-3.114, 3.089, -5.829], [-0.0, 0.015, -5.823], [-0.0, 3.091, -5.822], [-7.765, 2.501, -4.931], [-7.765, 0.602, -4.931], [-4.659, 2.501, -4.931], [-4.659, 0.602, -4.931], [-1.553, 2.501, -4.931], [-1.553, 0.602, -4.931], [-4.659, 0.014, -3.138], [-4.659, 3.089, -3.138], [-1.553, 0.014, -3.138], [-1.553, 3.089, -3.138], [-7.765, 0.014, -3.138], [-7.765, 3.089, -3.138], [-6.212, 2.501, -2.242], [-6.212, 0.602, -2.242], [-3.106, 2.501, -2.242], [-3.106, 0.602, -2.242], [0.0, 2.501, -2.242], [0.0, 0.602, -2.242], [-3.106, 0.014, -0.448], [-3.106, 3.089, -0.448], [0.0, 0.014, -0.448], [0.0, 3.089, -0.448], [-6.212, 0.014, -0.448], [-6.212, 3.089, -0.448], [-4.659, 2.501, 0.448], [-4.659, 0.602, 0.448], [-1.553, 2.501, 0.448], [-1.553, 0.602, 0.448], [-7.765, 2.501, 0.448], [-7.765, 0.602, 0.448], [-1.553, 0.014, 2.242], [-1.553, 3.089, 2.242], [-7.765, 0.014, 2.242], [-7.765, 3.089, 2.242], [-4.659, 0.014, 2.242], [-4.659, 3.089, 2.242], [-3.106, 2.501, 3.138], [-3.106, 0.602, 3.138], [0.0, 2.501, 3.138], [0.0, 0.602, 3.138], [-6.212, 2.501, 3.138], [-6.212, 0.602, 3.138], [0.0, 0.014, 4.931], [0.0, 3.089, 4.931], [-6.212, 0.014, 4.931], [-6.212, 3.089, 4.931], [-3.106, 0.014, 4.931], [-3.106, 3.089, 4.931], [-1.562, 2.502, 5.837], [-1.561, 0.601, 5.829], [-7.765, 2.501, 5.823], [-7.765, 0.604, 5.822], [-4.65, 2.502, 5.837], [-4.651, 0.602, 5.829], [-1.583, 4.985, 7.623], [-4.63, 4.986, 7.622], [-7.765, 4.99, 7.618], [-7.765, 3.09, 7.61], [-4.628, 3.088, 7.632], [-1.584, 3.088, 7.632], [-0.029, 0.609, 8.474], [-6.183, 0.611, 8.474], [-6.199, 2.502, 8.49], [-0.014, 2.5, 8.49], [-3.106, 2.504, 8.608], [-3.107, 0.594, 8.596], [-0.078, 4.991, 10.249], [-6.135, 4.996, 10.25], [-6.18, 3.124, 10.249], [-0.033, 3.121, 10.249], [-3.109, 4.983, 10.418], [-3.105, 3.091, 10.447], [-7.765, 0.686, 10.895], [-7.766, 2.658, 11.19], [-4.657, 0.626, 11.297], [-1.558, 0.61, 11.293], [-1.487, 2.56, 11.365], [-4.724, 2.579, 11.366], [-7.772, 0.413, 12.796], [-4.885, 0.46, 13.348], [-1.325, 0.421, 13.344], [-6.314, 2.986, 13.803], [-9.21, 2.868, 13.805], [-3.104, 2.928, 14.808], [-7.767, 0.44, 15.406], [-0.87, 4.21, 15.758], [-5.343, 1.64, 15.757], [-7.759, 2.926, 15.946], [-3.104, 0.44, 15.571], [-0.932, 1.725, 16.532], [-5.276, 4.124, 16.532], [-6.922, 1.598, 17.94], [-2.371, 4.176, 17.939], [-8.604, 4.25, 17.939], [-3.839, 1.673, 17.94], [-5.277, 4.123, 19.348], [-0.933, 1.724, 19.346], [-7.76, 2.926, 19.933], [-3.106, 0.439, 20.308], [-5.343, 1.64, 20.123], [-0.871, 4.209, 20.121]]}}], "notes_on_the_results": {"notes": ["the search could add or remove atoms at the chemical potentials given, as if from a reservoir, and the interface energy includes what that gained; had the two crystals been their only source, with pure elements left over, the same cells would give 3.14 J/m², or less if those elements reacted in turn"]}, "run_times": ["structure search with the learned potential PET-MAD, 3 runs (100 to 146 atoms): 577 to 845 s each on 16 vCPUs (AMD EPYC).", "r²SCAN relaxation in our DFT code, 3 runs (100 to 146 atoms): 110 to 235 s each on 16 vCPUs (AMD EPYC).", "r²SCAN single point in our DFT code (100 atoms): 173 s on 16 vCPUs (AMD EPYC).", "r²SCAN single point in our DFT code, 2 runs (138 to 146 atoms): 133 to 150 s each on 16 vCPUs (AMD EPYC, Intel Xeon)."]}